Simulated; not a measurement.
{"formula": "Sc4PdAg2Al", "space_group": "R-3m", "property": "relaxed structure and formation energy", "method": {"name": "r²SCAN", "program": "dft", "known_error": "On alloys and other crystals with few anions or none in our tests, it missed measured formation enthalpies by 0.05 eV per atom and volumes by 1.5% on average. Its competing phases and elements may have used any of our builds. Put on one zero, their energies agreed within 0.13 meV per atom in nine of ten, but about one magnetic run in fifty ended in another state."}, "notes": ["A learned potential took the relaxation's first steps, and DFT finished it. No distortion of lower symmetry was looked for, except any that an order of spins or orbitals brings, so the crystal may be unstable against one.", "The hull is built from a list of measured and predicted phases of these elements, in the same method. Most of those were relaxed by a learned potential and then loosely by DFT, which in a few left the potential's cell as it was.", "In our tests the cohesive energies of 22 transition metals missed by 0.4 eV per atom on average, and a compound carries its elements' errors in proportion.", "The states at the Fermi level are averaged over about 0.1 eV.", "A label such as Sc1 counts that element's sites, in the structure's order.", "The formation energy is relative to hcp Sc (ferromagnetic in r²SCAN, unlike the real metal; the moments lower that metal by about 40 meV per Sc atom), fcc Pd (ferromagnetic in r²SCAN, unlike the real metal; the moments lower that metal by about 10 meV per Pd atom), fcc Ag and fcc Al.", "Our list of phases has no other structure of this formula, so none was compared."], "values": {"formation_energy_eV_per_atom": -0.484, "energy_above_hull_meV_per_atom": 7, "cohesive_energy_eV_per_atom": 4.18, "band_gap_eV": 0.0, "states_at_fermi_level_per_eV_per_atom": 0.73, "unenhanced_sommerfeld_coefficient_mJ_per_K2_per_mol_of_atoms": 1.72, "density_g_per_cm3": 5.68, "volume_Å3_per_atom": 19.31, "magnetic_order": "none", "dimensions_of_bonding": 3, "is_polar": false, "nearest_neighbours_Å": {"Sc–Pd": 2.8, "Sc–Ag": 2.85, "Sc–Al": 2.97}, "neighbours": {"Sc1": "1 Pd at 2.80 Å, 4 Ag (3 at 2.85 and 1 at 2.87 Å), 3 Al at 2.97 Å and 6 Sc (3 at 3.36 and 3 at 3.52 Å)", "Sc2": "3 Pd at 2.90 Å, 1 Al at 3.00 Å, 4 Ag (1 at 3.01 and 3 at 3.02 Å) and 6 Sc (3 at 3.29 and 3 at 3.36 Å)", "Pd": "8 Sc (2 at 2.80 and 6 at 2.90 Å) [cube]", "Ag": "8 Sc at 2.85 to 3.02 Å and 3 Al at 3.29 Å", "Al": "8 Sc (6 at 2.97 and 2 at 3.00 Å) and 6 Ag at 3.29 Å"}, "shortest_distances_of_other_pairs_Å": {"Pd–Ag": 3.48}, "lowest_mixture_of_other_formulas": [{"formula": "ScAg", "space_group": "Pm-3m", "share_of_atoms": 0.5, "formation_energy_eV_per_atom": -0.266, "structure_is_from": "the Materials Project"}, {"formula": "Sc11Pd4Al9", "space_group": "Cmmm", "share_of_atoms": 0.21, "formation_energy_eV_per_atom": -0.677, "structure_is_from": "Alexandria"}, {"formula": "Sc2Pd", "space_group": "Fd-3m", "share_of_atoms": 0.171, "formation_energy_eV_per_atom": -0.662, "structure_is_from": "the Materials Project"}, {"formula": "Sc6Pd5Al7", "space_group": "P6_3/mcm", "share_of_atoms": 0.118, "formation_energy_eV_per_atom": -0.864, "structure_is_by_analogy": true}], "energy_above_that_mixture_meV_per_atom": 7}, "structure": {"cell": {"a": 4.785, "c": 23.38}, "sites": [["Sc", "6c", 0, 0, 0.1199], ["Sc", "6c", 0, 0, 0.3715], ["Pd", "3a", 0, 0, 0], ["Ag", "6c", 0, 0, 0.2427], ["Al", "3b", 0, 0, 0.5]], "relaxed_in": "r²SCAN", "before_relaxation": {"source": "a calculated one from the Alexandria database", "space_group": "R-3m", "cell": {"a": 4.806, "c": 23.501}, "sites": [["Sc", "6c", 0, 0, 0.1203], ["Sc", "6c", 0, 0, 0.372], ["Pd", "3a", 0, 0, 0], ["Ag", "6c", 0, 0, 0.2431], ["Al", "3b", 0, 0, 0.5]]}}, "notes_on_the_results": {"notes": ["No lower state came from starting with parallel or opposed spins."]}, "run_times": {"relaxation_and_ground_state": ["The learned potential PET-MAD, first guess at the structure, which DFT may not use (8 atoms): 11 s on 4 vCPUs (Intel Xeon).", "r²SCAN single point, 16 runs: from 7 s (8 atoms, 242 k-points, light settings) to 27 s (16 atoms, 121 k-points, spin-polarised, light settings) on 4 vCPUs (AMD EPYC), summing to 4.2 min.", "r²SCAN relaxation (8 atoms, 256 k-points, 5 steps): 17 s on 4 vCPUs (AMD EPYC).", "r²SCAN single point with band energies (8 atoms, 256 k-points, bands at 154 k-points): 21 s on 4 vCPUs (AMD EPYC).", "Together these used 20 vCPU-minutes."]}}